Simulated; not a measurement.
{"formula": "RbAgCdTe2", "space_group": "I-4m2", "property": "spin–orbit splittings at the band edges", "method": {"name": "r²SCAN with spin–orbit coupling", "program": "dft", "known_error": "In our tests on 11 semiconductors with no atom heavier than tellurium, r²SCAN's split-off energies were typically 5% under the measured ones (in Carrier and Wei, arXiv:cond-mat/0403409), while its gaps are usually too narrow, and its spin splittings have had only one test against measurement (Sakano et al., arXiv:1205.3005)."}, "notes": ["The bands, and so the gap, were made self-consistent with spin–orbit coupling, with no atom moved.", "Coordinates of k are in the reciprocal axes of the conventional cell.", "The remaining notes are on the crystal's structure and ground state.", "r²SCAN+rVV10 puts Cu's and Ag's filled d levels too high, so such a compound's gap is typically 0.6 to 1.1 eV too narrow, and can close.", "With spin–orbit coupling a gap in r²SCAN+rVV10 is usually too narrow, so it needn't be nearer the real one than the gap without."], "structure": {"cell": {"a": 4.521, "c": 15.458}, "sites": [["Rb", "2a", 0, 0, 0], ["Ag", "2c", 0, 0.5, 0.25], ["Cd", "2d", 0, 0.5, 0.75], ["Te", "4e", 0, 0, 0.3667]], "relaxed_in": "r²SCAN+rVV10", "starting_structure": "a guess, made by putting other elements into another crystal's structure, and relaxing or resizing it with learned potentials"}, "values": {"r²SCAN_gap_without_the_coupling_eV": 1.39, "r²SCAN_gap_with_the_coupling_eV": 1.19, "valence_top_at": "zone-boundary point k = (0, 0, 1)", "conduction_bottom_at": "Γ", "valence_spin_splitting_meV": 0, "valence_spin_splitting_coefficient_α_eV_Å": "under 0.05", "conduction_spin_splitting_meV": 0, "conduction_spin_splitting_coefficient_α_eV_Å": 0.12}, "ground_state": {"method": "r²SCAN+rVV10", "program": "dft", "energy_above_hull_meV_per_atom": 0, "magnetic_order": "none"}, "notes_on_the_results": {"notes": ["Without the coupling, neither edge is a threefold level that lies clear of the other bands, so no split-off energy is given.", "Spins at the valence edge: the band's two branches lie within 1 meV of each other. Near the zone-boundary point k = (0, 0, 1) they have no splitting that is linear in k, or one with a coefficient under 0.05 eV Å.", "Spins at the conduction edge: the band's two branches lie within 1 meV of each other. Near Γ they part by 2αk, with a linear coefficient α of 0.12 eV Å across [0 0 1] and next to nothing along it. The spins turn the opposite way to k as k goes round the point, in Dresselhaus's pattern. Their component along any one axis makes up at most 50% of their squared length, with each direction of k weighted by its splitting squared. Rashba's pattern makes up 0% of the spins' squared length, with the same weights."]}, "run_times": {"this_property": ["r²SCAN single point, 2 runs (5 atoms): 4 s (75 k-points) and 6 s (243 k-points) on 4 vCPUs (AMD EPYC).", "r²SCAN single point with band energies, 4 runs (5 atoms, 75 k-points): from 5 s (bands at 13 k-points) to 16 s (bands at 55 k-points) on 4 vCPUs, summing to 33 s.", "r²SCAN+SOC single point with band energies (5 atoms, 75 k-points, with a search for the band edges over many further k-points): 12 s on 16 vCPUs (AMD EPYC).", "Together these used 6.1 vCPU-minutes."]}}